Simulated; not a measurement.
{"material": "amorphous SiO₂/largely crystalline HfO₂ with an oxide layer of 50% Be and 50% V, at 10.9×10¹⁴ cations/cm²", "family": "thinner and thicker dipole layers between amorphous silica and largely crystalline hafnia", "design": {"dopant": "V", "codopant": "Be", "share": 50, "cations": 12}, "added_cations_1e14_per_cm2": {"Be": 5.44, "V": 5.44}, "method": "Learned potentials made this structure. NEP89 quenched the two films, and PET-MAD relaxed them, and then, with every mass set to 25 u, melted the middle of the stack at 5000 K, held it at 3200 K for 4.5 ps, cooled it to 1400 K in 9 ps and then to 100 K, and relaxed it. r²SCAN at 500 eV (PAW, Γ point, dipole correction) then relaxed it for up to 12 steps, towards 0.12 eV/Å. Atoms tagged 0 stayed where the potentials put them, and those tagged 2 moved as one body. The undoped stacks' and crystalline oxides' values were calculated beforehand in the DFT code, with the same PAW files. A threshold shift is the vacuum step of a blank, which is the same stack with a layer of HfO₂, less this stack's. The blank's layer has as many cations as this one. What HSE06 adds to the blank is taken from a blank with eight. No cell was tested for whether bonds still join the silica to the hafnia.", "check_against_measurements": "At this dose the method failed its check. With La, Al and Y, mean shifts from the blank were 0.37 V off, where predicting no shift gives 0.29, though the three came out in the measured order. From the stack with no layer, which wasn't the check's zero, they were 0.20 V off. The measured values were interpolated or scaled from other doses, and the other elements and quantities are unchecked at this one. No measured shift was compared for Be. No measured shift was compared for V.", "limits": "There is no silicon channel, gate metal or fixed charge, and the layer was put at the interface by hand. The potentials have no explicit long-range electrostatics. PET-MAD's energies favour large dipoles more than r²SCAN's do, so it probably exaggerates differences between layers. The slab's free faces can set its gap. The melt's height is fixed by an assumed volume for each oxide, which the added thickness mostly repeats.", "note": "This is one small glass. Its step scatters from glass to glass by 0.6 to 1.2 V, depending on the layer, so only the mean of many is a prediction. A state's shares are as the DFT code divides it among the atoms, and another division would give other shares.", "zero_of_the_shifts": "The blank only adds HfO₂ to HfO₂, which should shift nothing, yet its vacuum step lies 0.41 ± 0.05 V from that of the stack with no layer, for an unknown cause. So the zero of these shifts is unsure by about that much, and those from the blank were mostly more negative than the measured ones. This layer's mean shift is negative from the blank and positive from the stack with no layer, so the calculation doesn't show which way it moves a threshold.", "threshold_shift_of_all_cells_V": {"mean": -0.042, "standard_error": 0.078, "cells": 124, "mean_from_the_stack_with_no_layer": 0.357}, "r2SCAN": {"vacuum_step_hafnia_less_silica_eV": -2.56, "slab_gap_eV": 1.698, "highest_filled_state_shares": {"O": 0.94, "Si": 0.04, "Hf": 0.0, "V": 0.0, "Be": 0.02}, "lowest_empty_state_shares": {"O": 0.28, "Si": 0.0, "Hf": 0.03, "V": 0.68, "Be": 0.0}, "threshold_shift_V": 1.512, "largest_force_left_eV_per_angstrom": 0.087, "dopants": {"Be": {"effective_coordination_number": 3.06, "oxygen_bond_angstrom": 1.564, "share_of_its_oxygens_on_Si": 0.39, "share_of_its_oxygens_on_Hf": 0.33}, "V": {"effective_coordination_number": 3.76, "oxygen_bond_angstrom": 1.711, "share_of_its_oxygens_on_Si": 0.04, "share_of_its_oxygens_on_Hf": 0.65}}, "Si_O_Si_bridges": 44, "oxygens_on_one_Si": 8, "O_O_bonds": 0}, "structure_from_the_learned_potentials": {"cell_angstrom": [10.5, 10.5, 30.0], "elements": "O O Si O O Si O O O O Si Si O Si O O Si Si Si O Si O O O Si Si O O O O Si Si O O O O Si O O O O O Si O Si Si O Si O O O O Si O O O O O O O O Si O Si Si Si O O Si O O O O O Hf O O O O O O Hf Hf Hf Hf O Hf Hf O O O O O O O Hf O Hf O O O O O O Hf O Hf Hf O O Hf O Hf O O O O O Hf Hf Hf O O Hf O O O Hf O O O Hf Hf O O Hf O O O O Hf Hf O O O V Be O O O O Be V O O V O V V O O O O O O O O Be Be O Be O Be O O V O", "tags": "100111001101111001110010100101000110100000010100001100010110011111110101211221212111122111112222212112211222112221221111111122221112212212112222111111111111111111111111111111111", "positions_angstrom": [[2.585, 5.783, 11.866], [4.109, 6.675, 7.442], [1.584, 4.051, 7.965], [9.19, 9.824, 12.108], [6.713, 5.82, 11.146], [1.616, 4.63, 11.197], [2.352, 7.379, 5.689], [8.678, 5.124, 7.582], [3.504, 2.2, 9.831], [9.058, 3.768, 9.686], [1.629, 8.667, 6.41], [7.233, 6.794, 12.289], [0.633, 8.03, 12.555], [1.486, 8.994, 9.556], [6.776, 0.47, 11.969], [1.655, 8.47, 8.036], [7.398, 9.168, 8.498], [2.12, 8.617, 12.277], [8.132, 0.11, 11.188], [4.057, 5.395, 14.26], [3.836, 0.393, 6.267], [2.869, 3.189, 7.497], [3.339, 7.768, 13.134], [0.127, 3.354, 7.801], [2.861, 6.121, 13.425], [7.943, 5.652, 6.218], [7.91, 9.407, 5.398], [10.48, 8.696, 10.121], [6.96, 10.434, 7.578], [2.463, 8.357, 10.698], [5.672, 6.67, 7.862], [6.789, 10.482, 5.957], [5.194, 10.15, 5.717], [2.003, 0.045, 9.501], [2.138, 10.126, 12.769], [5.534, 3.272, 6.624], [9.863, 8.422, 11.638], [0.074, 8.82, 5.922], [6.182, 8.06, 8.558], [6.534, 6.389, 6.531], [7.602, 4.289, 5.346], [2.514, 9.981, 6.015], [3.943, 3.288, 6.268], [4.619, 10.46, 10.383], [9.007, 8.393, 6.124], [5.194, 0.456, 11.83], [3.984, 0.674, 7.873], [2.973, 6.073, 6.436], [8.116, 2.613, 7.249], [3.692, 1.853, 5.513], [0.18, 4.852, 11.783], [1.721, 4.486, 9.568], [9.042, 3.619, 8.097], [3.614, 4.779, 5.614], [7.008, 1.477, 5.313], [4.528, 4.316, 10.9], [8.846, 6.849, 5.571], [2.31, 3.278, 11.853], [7.387, 5.82, 13.617], [8.65, 8.45, 7.722], [5.913, 5.393, 8.83], [3.501, 0.668, 9.396], [8.728, 1.486, 10.653], [8.301, 3.037, 10.907], [3.75, 2.938, 11.234], [5.972, 4.695, 10.298], [8.705, 7.305, 11.82], [6.741, 3.27, 10.43], [7.038, 2.917, 6.083], [7.75, 9.614, 9.972], [1.665, 5.462, 7.187], [4.543, 1.897, 12.201], [0.434, 6.027, 24.681], [9.571, 2.379, 21.053], [10.407, 4.155, 20.39], [8.075, 7.768, 22.672], [5.354, 0.773, 22.867], [3.594, 2.918, 16.533], [8.119, 2.516, 24.626], [1.436, 9.644, 20.846], [0.429, 2.527, 24.686], [9.258, 7.827, 17.328], [0.963, 7.799, 20.712], [3.318, 4.38, 20.506], [1.439, 5.858, 18.053], [0.427, 9.53, 24.687], [6.827, 4.268, 24.254], [4.944, 8.01, 20.427], [6.682, 8.766, 20.573], [8.016, 6.562, 16.159], [2.309, 7.679, 19.109], [4.132, 6.173, 21.046], [8.075, 4.266, 22.668], [8.119, 9.513, 24.632], [5.354, 4.273, 22.864], [1.577, 7.778, 24.258], [0.104, 0.775, 22.87], [8.267, 0.827, 20.524], [2.824, 7.784, 22.671], [8.592, 3.522, 12.393], [9.144, 0.922, 18.666], [8.074, 0.765, 22.674], [5.354, 7.776, 22.866], [4.063, 2.46, 21.07], [3.944, 4.993, 16.206], [0.102, 7.778, 22.871], [4.239, 2.523, 23.153], [6.825, 7.768, 24.256], [3.59, 1.519, 18.812], [5.422, 0.077, 16.568], [1.575, 0.778, 24.261], [8.124, 6.012, 24.627], [9.49, 2.522, 23.155], [1.7, 2.926, 20.245], [5.678, 2.521, 24.681], [2.87, 9.529, 24.631], [1.581, 6.157, 14.329], [10.147, 7.67, 19.165], [1.961, 2.787, 17.89], [8.225, 7.558, 20.438], [5.461, 2.152, 19.328], [9.844, 4.905, 14.468], [2.865, 9.578, 17.077], [2.587, 0.794, 20.518], [2.825, 4.276, 22.668], [2.875, 6.028, 24.622], [2.872, 2.531, 24.629], [9.492, 6.022, 23.154], [5.728, 2.28, 14.954], [3.09, 4.546, 18.502], [9.675, 6.126, 21.121], [9.488, 9.525, 23.158], [6.824, 0.768, 24.258], [4.064, 9.704, 20.963], [5.681, 6.021, 24.678], [4.242, 6.024, 23.149], [7.858, 1.235, 16.243], [0.104, 4.272, 22.87], [1.508, 5.62, 20.341], [9.185, 9.44, 21.011], [1.58, 4.275, 24.256], [4.238, 9.525, 23.156], [5.677, 9.521, 24.684], [2.825, 0.782, 22.674], [6.846, 6.05, 21.047], [4.582, 1.561, 15.871], [0.746, 5.499, 15.393], [1.269, 0.823, 18.821], [7.617, 3.916, 15.694], [3.437, 0.893, 14.867], [6.888, 2.386, 20.863], [6.93, 2.575, 16.14], [0.014, 0.595, 17.684], [3.012, 6.766, 16.794], [5.499, 4.192, 19.812], [6.995, 0.253, 17.285], [8.319, 4.323, 19.756], [7.012, 4.354, 20.76], [3.324, 8.216, 17.747], [0.147, 6.545, 16.643], [6.164, 7.9, 12.659], [4.649, 9.975, 13.018], [5.596, 5.632, 16.964], [1.73, 4.574, 16.425], [7.722, 9.254, 17.148], [0.311, 4.165, 18.47], [6.699, 0.51, 19.139], [3.288, 0.118, 13.564], [4.832, 8.432, 12.981], [6.057, 2.459, 17.481], [9.76, 4.383, 12.836], [7.724, 6.977, 18.536], [6.877, 6.323, 17.348], [0.522, 1.878, 16.688], [10.363, 9.539, 16.99], [8.236, 5.262, 14.987], [4.901, 8.238, 18.447]]}, "structure_after_r2SCAN": {"cell_angstrom": [10.5, 10.5, 30.0], "elements": "O O Si O O Si O O O O Si Si O Si O O Si Si Si O Si O O O Si Si O O O O Si Si O O O O Si O O O O O Si O Si Si O Si O O O O Si O O O O O O O O Si O Si Si Si O O Si O O O O O Hf O O O O O O Hf Hf Hf Hf O Hf Hf O O O O O O O Hf O Hf O O O O O O Hf O Hf Hf O O Hf O Hf O O O O O Hf Hf Hf O O Hf O O O Hf O O O Hf Hf O O Hf O O O O Hf Hf O O O V Be O O O O Be V O O V O V V O O O O O O O O Be Be O Be O Be O O V O", "tags": "100111001101111001110010100101000110100000010100001100010110011111110101211221212111122111112222212112211222112221221111111122221112212212112222111111111111111111111111111111111", "positions_angstrom": [[2.554, 5.822, 11.818], [4.109, 6.675, 7.442], [1.584, 4.051, 7.965], [9.127, 9.844, 12.128], [6.645, 5.822, 11.157], [1.582, 4.655, 11.181], [2.352, 7.379, 5.689], [8.678, 5.124, 7.582], [3.444, 2.209, 9.833], [9.032, 3.772, 9.686], [1.629, 8.667, 6.41], [7.169, 6.854, 12.228], [0.565, 8.057, 12.525], [1.452, 9.031, 9.531], [6.72, 0.485, 11.975], [1.655, 8.47, 8.036], [7.398, 9.168, 8.498], [2.045, 8.661, 12.247], [8.079, 0.132, 11.194], [4.022, 5.469, 14.203], [3.836, 0.393, 6.267], [2.869, 3.189, 7.497], [3.272, 7.822, 13.103], [0.127, 3.354, 7.801], [2.818, 6.18, 13.366], [7.943, 5.652, 6.218], [7.91, 9.407, 5.398], [10.438, 8.772, 10.103], [6.96, 10.434, 7.578], [2.414, 8.387, 10.681], [5.672, 6.67, 7.862], [6.789, 10.482, 5.957], [5.194, 10.15, 5.717], [1.965, 0.077, 9.475], [2.055, 10.171, 12.725], [5.534, 3.272, 6.624], [9.805, 8.464, 11.599], [0.074, 8.82, 5.922], [6.182, 8.06, 8.558], [6.534, 6.389, 6.531], [7.602, 4.289, 5.346], [2.514, 9.981, 6.015], [3.943, 3.288, 6.268], [4.571, 10.474, 10.384], [9.007, 8.393, 6.124], [5.14, 0.478, 11.823], [3.984, 0.674, 7.873], [2.973, 6.073, 6.436], [8.116, 2.613, 7.249], [3.692, 1.853, 5.513], [0.155, 4.902, 11.784], [1.706, 4.486, 9.566], [9.042, 3.619, 8.097], [3.614, 4.779, 5.614], [7.008, 1.477, 5.313], [4.485, 4.321, 10.887], [8.846, 6.849, 5.571], [2.268, 3.314, 11.865], [7.367, 5.913, 13.58], [8.65, 8.45, 7.722], [5.913, 5.393, 8.83], [3.469, 0.684, 9.381], [8.688, 1.506, 10.684], [8.26, 3.057, 10.902], [3.695, 2.956, 11.223], [5.928, 4.697, 10.286], [8.636, 7.35, 11.741], [6.704, 3.278, 10.432], [7.038, 2.917, 6.083], [7.728, 9.63, 9.978], [1.665, 5.462, 7.187], [4.475, 1.91, 12.198], [0.27, 6.181, 24.591], [9.428, 2.525, 20.963], [10.274, 4.295, 20.305], [7.91, 7.922, 22.582], [5.19, 0.927, 22.777], [3.446, 3.016, 16.427], [7.955, 2.67, 24.537], [1.292, 9.796, 20.762], [0.265, 2.681, 24.596], [9.139, 7.944, 17.236], [0.81, 7.958, 20.614], [3.181, 4.519, 20.416], [1.322, 5.984, 17.974], [0.263, 9.684, 24.598], [6.663, 4.421, 24.164], [4.786, 8.161, 20.338], [6.527, 8.89, 20.468], [7.919, 6.624, 16.1], [2.151, 7.824, 18.997], [3.985, 6.313, 20.956], [7.91, 4.419, 22.579], [7.955, 9.667, 24.543], [5.19, 4.426, 22.774], [1.412, 7.932, 24.168], [-0.06, 0.929, 22.78], [8.137, 0.972, 20.434], [2.66, 7.938, 22.582], [8.546, 3.563, 12.386], [9.025, 1.024, 18.586], [7.91, 0.918, 22.584], [5.19, 7.93, 22.776], [3.934, 2.598, 20.982], [3.842, 5.088, 16.139], [-0.062, 7.931, 22.782], [4.074, 2.677, 23.063], [6.661, 7.922, 24.167], [3.464, 1.654, 18.726], [5.301, 0.167, 16.484], [1.41, 0.931, 24.172], [7.96, 6.166, 24.537], [9.326, 2.676, 23.066], [1.557, 3.063, 20.19], [5.514, 2.675, 24.591], [2.706, 9.683, 24.542], [1.545, 6.21, 14.279], [9.984, 7.852, 19.084], [1.818, 2.915, 17.774], [8.076, 7.697, 20.339], [5.334, 2.289, 19.222], [9.789, 4.958, 14.45], [2.728, 9.689, 16.943], [2.439, 0.95, 20.425], [2.661, 4.43, 22.578], [2.711, 6.182, 24.532], [2.708, 2.685, 24.54], [9.328, 6.176, 23.065], [5.602, 2.329, 14.862], [2.96, 4.659, 18.416], [9.534, 6.275, 21.031], [9.324, 9.678, 23.069], [6.659, 0.922, 24.169], [3.919, 9.856, 20.878], [5.517, 6.175, 24.588], [4.078, 6.178, 23.06], [7.737, 1.339, 16.192], [-0.06, 4.426, 22.78], [1.37, 5.762, 20.245], [9.037, 9.588, 20.93], [1.415, 4.429, 24.166], [4.073, 9.679, 23.067], [5.513, 9.675, 24.595], [2.661, 0.936, 22.585], [6.707, 6.186, 20.976], [4.446, 1.646, 15.794], [0.66, 5.587, 15.315], [1.148, 0.957, 18.707], [7.494, 3.985, 15.623], [3.297, 0.957, 14.811], [6.765, 2.542, 20.764], [6.793, 2.658, 16.044], [-0.121, 0.713, 17.576], [2.91, 6.873, 16.701], [5.362, 4.334, 19.701], [6.866, 0.342, 17.212], [8.178, 4.464, 19.65], [6.867, 4.495, 20.648], [3.188, 8.337, 17.633], [0.05, 6.67, 16.566], [6.094, 7.948, 12.61], [4.577, 10.012, 13.019], [5.484, 5.73, 16.91], [1.609, 4.678, 16.364], [7.586, 9.342, 17.07], [0.183, 4.296, 18.394], [6.572, 0.643, 19.058], [3.207, 0.175, 13.503], [4.758, 8.475, 12.944], [5.89, 2.568, 17.37], [9.721, 4.41, 12.808], [7.585, 7.093, 18.454], [6.768, 6.422, 17.272], [0.366, 2.014, 16.591], [10.245, 9.657, 16.89], [8.171, 5.32, 14.943], [4.746, 8.399, 18.369]]}, "run_times": ["melt and quench of 2 cells with the learned potential PET-MAD, 64 runs (177 atoms): 2,160 to 5,797 s each on 4 vCPUs (AMD EPYC, Intel Xeon).", "r²SCAN relaxation, 128 runs (177 atoms): 133 to 955 s each on 16 vCPUs (AMD EPYC, Intel Xeon).", "HSE06 single point, 4 runs (177 atoms): 702 to 1,275 s each on 16 vCPUs (AMD EPYC, Intel Xeon)."]}